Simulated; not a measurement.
{"material": "Ag(111) on Ga₂O₃(010) (β-gallia structure)", "family": "metal films on oxides and halides", "design": {"metal": "Ag(111)", "substrate": "Ga2O3(010)"}, "interface": "Ag(111) on Ga₂O₃(010) (β-gallia structure)", "metal_structure": "fcc", "model": "A clean film on a clean face, at 0 K. It is strained to a common cell with at least six of its atoms to a layer, and never to a smaller one or a multiple of that, even where the two lattices match, so it usually meets the face at many different sites. The work of adhesion is the work to part them, or twice the metal's surface energy if that is less. The contact angle follows from it by the Young–Dupré equation.", "method": "r²SCAN+rVV10 with PAW at 450 eV, in the DFT code. The learned potential PET-MAD searched for the face's reconstruction and the film's placing, and DFT relaxed the lowest that it found, with the ceramic's lower half held and the film's outer layers rigid. There is no dipole correction. Each material's crystal and surface energy, and an insulator's band edges, were calculated once beforehand, and aren't among this design's timed runs.", "check_against_measurements": {"summary": "The work of adhesion was compared with published wetting, mostly read at second hand (Harding 1970, Ogino 1973, Li 1992, Gladkikh 2015, and others). Nearly all is of liquid drops, whose works were divided by 0.78, the median ratio of the liquids' measured tensions to the calculated surface energies. On 46 pairs, changes were 0.73 J/m² off, against 0.84 for predicting none, but changes of substrate alone were no better than predicting none, and Fe, Co and Ni on silica came out about 1 J/m² too low. So the least change is supported only for a change of metal. A single contact angle, fitted to all pairs, does better, at 0.60. Pairs that reacted in the laboratory were left out, though some are allowed here, such as Ti on MgO. The angle was not scored, and the height and the barrier are unchecked. Three pairs that were found later, on Y₂O₃ and BaTiO₃, were missed by 0.4 to 0.6 J/m², and leave those figures nearly as they are. Only 16 of the listed crystals were compared, so the rest are unchecked, as are films of Sb, Bi and compounds.", "properties": {"work of adhesion": {"bar": "missed, with an error in a change of 0.73 J/m² where at most 0.45 was allowed, and 73% of signs right where 80% were needed", "least_change_taken_as_resolved": "0.8 J/m²"}}, "failed": {"a work of adhesion's change between two substrates": "an error in a change of 0.68 J/m², against a bar of 0.45 and 0.60 for predicting no change"}}, "work_of_adhesion_J_per_m2": 1.19, "work_to_part_J_per_m2": 1.19, "work_to_part_before_sides_relax_J_per_m2": 1.64, "work_to_part_by_PET_MAD_J_per_m2": 0.8, "contact_angle_degrees": 92, "metal_surface_energy_J_per_m2": 1.24, "ceramic_surface_energy_mean_of_both_faces_J_per_m2": 2.01, "first_layer_above_highest_ceramic_atom_angstrom": 2.14, "first_layer_to_nearest_ceramic_atom": {"Ag–Ga": {"least_angstrom": 2.55, "mean_angstrom": 2.96}, "Ag–O": {"least_angstrom": 2.31, "mean_angstrom": 2.71}}, "in_the_top_angstrom_of_a_cell_of_the_bare_face": "6 O and 4 Ga", "area_angstrom2": 137.4, "film_principal_strains": [0.0053, -0.0498], "angle_as_laid_between_film_shortest_in_plane_bond_and_face_shortest_repeat_degrees": 0.0, "k_mesh": [4, 1, 1], "electron_barrier_with_HSE06_edges_eV": 1.49, "ceramic_HSE06_gap_on_its_mesh_eV": 4.26, "barrier_range_over_the_middle_atoms_eV": 0.83, "barrier_definition": "The bulk's HSE06 conduction edge, lined up on the electrostatic potential at the slab's middle atoms, less the slab's r²SCAN+rVV10 Fermi level. The range is the span of those atoms' line-ups. That span is between single sites of a thin, relaxed slab, and isn't the mean's error. In 173 test designs the innermost atoms alone moved the mean by at most about 0.25 eV.", "bulk_HSE06_and_r2SCAN_edges_seconds_on_16_CPUs": 66, "crystals": ["Ga₂O₃ is indexed in C2/m, with a = 12.210 Å, b = 3.032 Å, c = 5.794 Å, β = 103.8°, as DFT relaxed it."], "structure_relaxed_by_PET_MAD": {"cell_angstrom": [[-1.368, 5.63, 0.0], [-23.037, -5.63, 0.0], [0.0, 0.0, 28.203]], "elements": ["Ga", "Ga", "Ga", "Ga", "Ga", "Ga", "Ga", "Ga", "O", "O", "O", "O", "O", "O", "O", "O", "O", "O", "O", "O", "Ga", "Ga", "Ga", "Ga", "Ga", "Ga", "Ga", "Ga", "O", "O", "O", "O", "O", "O", "O", "O", "O", "O", "O", "O", "Ga", "Ga", "Ga", "Ga", "Ga", "Ga", "Ga", "Ga", "O", "O", "O", "O", "O", "O", "O", "O", "O", "O", "O", "O", "Ga", "Ga", "Ga", "Ga", "Ga", "Ga", "Ga", "Ga", "O", "O", "O", "O", "O", "O", "O", "O", "O", "O", "O", "O", "Ga", "Ga", "Ga", "Ga", "Ga", "Ga", "Ga", "Ga", "O", "O", "O", "O", "O", "O", "O", "O", "O", "O", "O", "O", "Ga", "Ga", "Ga", "Ga", "Ga", "Ga", "Ga", "Ga", "O", "O", "O", "O", "O", "O", "O", "O", "O", "O", "O", "O", "Ag", "Ag", "Ag", "Ag", "Ag", "Ag", "Ag", "Ag", "Ag", "Ag", "Ag", "Ag", "Ag", "Ag", "Ag", "Ag", "Ag", "Ag", "Ag", "Ag", "Ag", "Ag", "Ag", "Ag", "Ag", "Ag", "Ag", "Ag", "Ag", "Ag", "Ag", "Ag", "Ag", "Ag", "Ag", "Ag", "Ag", "Ag", "Ag", "Ag", "Ag", "Ag", "Ag", "Ag", "Ag", "Ag", "Ag", "Ag", "Ag", "Ag", "Ag", "Ag", "Ag", "Ag", "Ag", "Ag", "Ag", "Ag", "Ag", "Ag", "Ag", "Ag", "Ag", "Ag", "Ag", "Ag", "Ag", "Ag", "Ag", "Ag", "Ag", "Ag", "Ag", "Ag", "Ag", "Ag", "Ag", "Ag", "Ag", "Ag"], "positions_angstrom": [[-5.7, 4.509, 5.843], [-16.534, -1.121, 5.843], [-7.867, 1.117, 5.842], [-18.702, -4.513, 5.842], [-2.08, 0.945, 5.85], [-14.282, 0.945, 5.85], [-10.122, -0.947, 5.85], [-22.324, -0.947, 5.85], [-4.823, 3.044, 5.566], [-15.657, -2.587, 5.566], [-8.747, 2.581, 5.566], [-19.581, -3.049, 5.566], [-24.006, -1.414, 5.524], [-11.804, -1.414, 5.524], [-12.6, 1.412, 5.524], [-0.398, 1.412, 5.524], [-8.323, -0.578, 5.501], [-20.525, -0.578, 5.501], [-3.879, 0.574, 5.5], [-16.081, 0.574, 5.5], [-11.604, 1.645, 7.02], [-22.439, -3.985, 7.02], [-1.965, 3.984, 7.02], [-12.8, -1.646, 7.02], [-8.916, 3.665, 7.067], [-19.751, -1.966, 7.067], [-4.653, 1.963, 7.068], [-15.488, -3.667, 7.068], [-10.246, 0.399, 7.186], [-22.448, 0.399, 7.186], [-1.957, -0.401, 7.186], [-14.159, -0.401, 7.186], [-6.508, 1.296, 7.074], [-18.71, 1.296, 7.074], [-5.693, -1.298, 7.073], [-17.896, -1.298, 7.073], [-2.647, 2.23, 7.177], [-14.849, 2.23, 7.177], [-9.554, -2.232, 7.177], [-21.756, -2.232, 7.177], [-4.714, -1.15, 8.649], [-16.916, -1.15, 8.649], [-7.489, 1.15, 8.649], [-19.691, 1.15, 8.649], [-2.152, 0.874, 8.649], [-14.354, 0.874, 8.649], [-10.05, -0.874, 8.649], [-22.253, -0.874, 8.649], [-4.843, 3.133, 8.649], [-15.678, -2.498, 8.649], [-8.727, 2.498, 8.649], [-19.561, -3.133, 8.649], [-1.057, 4.171, 8.649], [-11.892, -1.46, 8.649], [-12.513, 1.46, 8.649], [-23.347, -4.171, 8.649], [-8.061, -0.622, 8.649], [-20.263, -0.622, 8.649], [-4.141, 0.622, 8.649], [-16.343, 0.622, 8.649], [-11.506, 1.668, 10.168], [-22.346, -3.958, 10.178], [-2.06, 3.959, 10.178], [-12.897, -1.674, 10.168], [-8.938, 3.693, 10.101], [-19.775, -1.935, 10.099], [-4.635, 1.935, 10.092], [-15.468, -3.696, 10.095], [-10.281, 0.301, 10.189], [-22.485, 0.306, 10.192], [-1.92, -0.306, 10.185], [-14.129, -0.313, 10.186], [-6.467, 1.342, 10.176], [-18.664, 1.336, 10.168], [-5.746, -1.333, 10.161], [-17.943, -1.342, 10.169], [-2.662, 2.19, 10.198], [-14.87, 2.188, 10.203], [-9.537, -2.194, 10.202], [-21.742, -2.189, 10.196], [-4.82, -1.161, 11.756], [-17.026, -1.181, 11.775], [-7.388, 1.172, 11.785], [-19.591, 1.169, 11.766], [-2.136, 0.824, 11.736], [-14.35, 0.808, 11.746], [-10.059, -0.825, 11.749], [-22.279, -0.821, 11.749], [-4.913, 3.176, 11.587], [-15.762, -2.486, 11.61], [-8.645, 2.484, 11.618], [-19.474, -3.147, 11.614], [-1.067, 4.158, 11.757], [-11.887, -1.478, 11.738], [-12.532, 1.469, 11.727], [-23.354, -4.154, 11.748], [-8.027, -0.57, 11.676], [-20.23, -0.568, 11.671], [-4.172, 0.577, 11.65], [-16.381, 0.559, 11.665], [-11.478, 1.687, 13.223], [-22.336, -3.944, 13.275], [-2.093, 3.952, 13.282], [-12.939, -1.704, 13.232], [-8.911, 3.725, 12.98], [-19.744, -1.905, 12.968], [-4.665, 1.925, 12.932], [-15.499, -3.735, 12.96], [-10.171, 0.433, 13.167], [-22.404, 0.406, 13.218], [-2.022, -0.392, 13.209], [-14.236, -0.437, 13.185], [-6.393, 1.42, 13.336], [-18.613, 1.384, 13.336], [-5.792, -1.381, 13.316], [-17.988, -1.4, 13.352], [-2.828, 2.216, 13.161], [-15.014, 2.189, 13.151], [-9.408, -2.211, 13.142], [-21.603, -2.208, 13.124], [-8.132, 2.334, 15.5], [-8.812, 5.152, 15.559], [-10.77, 3.214, 15.587], [-12.741, 1.262, 15.484], [-11.452, 5.988, 15.473], [-13.421, 4.04, 15.63], [-15.427, 2.09, 15.563], [-17.388, 0.102, 15.39], [-16.09, 4.943, 15.456], [-18.069, 2.977, 15.443], [-20.023, 0.996, 15.387], [-21.965, -0.964, 15.252], [-20.731, 3.779, 15.659], [-22.647, 1.803, 15.73], [-24.593, -0.184, 15.504], [-26.559, -2.192, 15.646], [-25.256, 2.654, 15.42], [-27.23, 0.623, 15.25], [-6.162, 4.303, 15.44], [-6.844, 7.11, 15.602], [-6.532, 2.764, 17.932], [-7.235, 5.555, 17.953], [-9.191, 3.584, 17.938], [-11.158, 1.611, 17.927], [-9.876, 6.416, 17.904], [-11.838, 4.454, 17.959], [-13.813, 2.462, 17.974], [-15.777, 0.503, 17.874], [-14.508, 5.3, 17.94], [-16.462, 3.341, 17.886], [-18.405, 1.36, 17.847], [-20.398, -0.572, 17.881], [-19.093, 4.189, 17.941], [-21.039, 2.196, 17.984], [-23.031, 0.206, 17.961], [-24.984, -1.745, 17.957], [-23.708, 3.085, 17.948], [-25.662, 1.084, 17.864], [-27.634, -0.874, 17.859], [-28.295, 1.878, 17.924], [-4.948, 3.152, 20.35], [-5.632, 5.967, 20.35], [-7.594, 3.997, 20.35], [-9.555, 2.026, 20.35], [-8.278, 6.812, 20.35], [-10.239, 4.841, 20.35], [-12.201, 2.871, 20.35], [-14.163, 0.9, 20.35], [-12.885, 5.686, 20.35], [-14.846, 3.715, 20.35], [-16.808, 1.744, 20.35], [-18.77, -0.226, 20.35], [-17.492, 4.56, 20.35], [-19.454, 2.589, 20.35], [-21.416, 0.618, 20.35], [-23.377, -1.352, 20.35], [-22.1, 3.434, 20.35], [-24.061, 1.463, 20.35], [-26.023, -0.508, 20.35], [-26.707, 2.308, 20.35], [-8.02, 2.401, 22.703], [-8.703, 5.216, 22.703], [-10.665, 3.246, 22.703], [-12.627, 1.275, 22.703], [-11.349, 6.061, 22.703], [-13.311, 4.09, 22.703], [-15.272, 2.12, 22.703], [-17.234, 0.149, 22.703], [-15.956, 4.935, 22.703], [-17.918, 2.964, 22.703], [-19.88, 0.994, 22.703], [-21.841, -0.977, 22.703], [-20.564, 3.809, 22.703], [-22.525, 1.838, 22.703], [-24.487, -0.132, 22.703], [-26.449, -2.103, 22.703], [-25.171, 2.683, 22.703], [-27.133, 0.712, 22.703], [-6.058, 4.372, 22.703], [-6.742, 7.187, 22.703]]}, "structure_relaxed_by_DFT": {"cell_angstrom": [[-1.368, 5.63, 0.0], [-23.037, -5.63, 0.0], [0.0, 0.0, 28.203]], "elements": ["Ga", "Ga", "Ga", "Ga", "Ga", "Ga", "Ga", "Ga", "O", "O", "O", "O", "O", "O", "O", "O", "O", "O", "O", "O", "Ga", "Ga", "Ga", "Ga", "Ga", "Ga", "Ga", "Ga", "O", "O", "O", "O", "O", "O", "O", "O", "O", "O", "O", "O", "Ga", "Ga", "Ga", "Ga", "Ga", "Ga", "Ga", "Ga", "O", "O", "O", "O", "O", "O", "O", "O", "O", "O", "O", "O", "Ga", "Ga", "Ga", "Ga", "Ga", "Ga", "Ga", "Ga", "O", "O", "O", "O", "O", "O", "O", "O", "O", "O", "O", "O", "Ga", "Ga", "Ga", "Ga", "Ga", "Ga", "Ga", "Ga", "O", "O", "O", "O", "O", "O", "O", "O", "O", "O", "O", "O", "Ga", "Ga", "Ga", "Ga", "Ga", "Ga", "Ga", "Ga", "O", "O", "O", "O", "O", "O", "O", "O", "O", "O", "O", "O", "Ag", "Ag", "Ag", "Ag", "Ag", "Ag", "Ag", "Ag", "Ag", "Ag", "Ag", "Ag", "Ag", "Ag", "Ag", "Ag", "Ag", "Ag", "Ag", "Ag", "Ag", "Ag", "Ag", "Ag", "Ag", "Ag", "Ag", "Ag", "Ag", "Ag", "Ag", "Ag", "Ag", "Ag", "Ag", "Ag", "Ag", "Ag", "Ag", "Ag", "Ag", "Ag", "Ag", "Ag", "Ag", "Ag", "Ag", "Ag", "Ag", "Ag", "Ag", "Ag", "Ag", "Ag", "Ag", "Ag", "Ag", "Ag", "Ag", "Ag", "Ag", "Ag", "Ag", "Ag", "Ag", "Ag", "Ag", "Ag", "Ag", "Ag", "Ag", "Ag", "Ag", "Ag", "Ag", "Ag", "Ag", "Ag", "Ag", "Ag"], "positions_angstrom": [[-5.7, 4.509, 5.843], [-16.534, -1.121, 5.843], [-7.867, 1.117, 5.842], [-18.702, -4.513, 5.842], [-2.08, 0.945, 5.85], [-14.282, 0.945, 5.85], [-10.122, -0.947, 5.85], [-22.324, -0.947, 5.85], [-4.823, 3.044, 5.566], [-15.657, -2.587, 5.566], [-8.747, 2.581, 5.566], [-19.581, -3.049, 5.566], [-24.006, -1.414, 5.524], [-11.804, -1.414, 5.524], [-12.6, 1.412, 5.524], [-0.398, 1.412, 5.524], [-8.323, -0.578, 5.501], [-20.525, -0.578, 5.501], [-3.879, 0.574, 5.5], [-16.081, 0.574, 5.5], [-11.604, 1.645, 7.02], [-22.439, -3.985, 7.02], [-1.965, 3.984, 7.02], [-12.8, -1.646, 7.02], [-8.916, 3.665, 7.067], [-19.751, -1.966, 7.067], [-4.653, 1.963, 7.068], [-15.488, -3.667, 7.068], [-10.246, 0.399, 7.186], [-22.448, 0.399, 7.186], [-1.957, -0.401, 7.186], [-14.159, -0.401, 7.186], [-6.508, 1.296, 7.074], [-18.71, 1.296, 7.074], [-5.693, -1.298, 7.073], [-17.896, -1.298, 7.073], [-2.647, 2.23, 7.177], [-14.849, 2.23, 7.177], [-9.554, -2.232, 7.177], [-21.756, -2.232, 7.177], [-4.714, -1.15, 8.649], [-16.916, -1.15, 8.649], [-7.489, 1.15, 8.649], [-19.691, 1.15, 8.649], [-2.152, 0.874, 8.649], [-14.354, 0.874, 8.649], [-10.05, -0.874, 8.649], [-22.253, -0.874, 8.649], [-4.843, 3.133, 8.649], [-15.678, -2.498, 8.649], [-8.727, 2.498, 8.649], [-19.561, -3.133, 8.649], [-1.057, 4.171, 8.649], [-11.892, -1.46, 8.649], [-12.513, 1.46, 8.649], [-23.347, -4.171, 8.649], [-8.061, -0.622, 8.649], [-20.263, -0.622, 8.649], [-4.141, 0.622, 8.649], [-16.343, 0.622, 8.649], [-11.512, 1.67, 10.175], [-22.35, -3.964, 10.184], [-2.062, 3.958, 10.179], [-12.899, -1.673, 10.169], [-8.944, 3.696, 10.104], [-19.781, -1.935, 10.1], [-4.63, 1.933, 10.096], [-15.467, -3.7, 10.103], [-10.286, 0.306, 10.172], [-22.494, 0.301, 10.179], [-1.918, -0.307, 10.171], [-14.128, -0.312, 10.17], [-6.466, 1.348, 10.158], [-18.664, 1.336, 10.152], [-5.748, -1.339, 10.147], [-17.944, -1.351, 10.155], [-2.656, 2.188, 10.172], [-14.866, 2.187, 10.175], [-9.546, -2.191, 10.173], [-21.753, -2.193, 10.173], [-4.822, -1.16, 11.746], [-17.028, -1.182, 11.768], [-7.391, 1.169, 11.767], [-19.596, 1.156, 11.75], [-2.148, 0.82, 11.732], [-14.362, 0.807, 11.74], [-10.056, -0.819, 11.739], [-22.274, -0.834, 11.74], [-4.912, 3.18, 11.569], [-15.77, -2.493, 11.6], [-8.646, 2.482, 11.595], [-19.489, -3.169, 11.582], [-1.064, 4.154, 11.74], [-11.881, -1.47, 11.72], [-12.541, 1.463, 11.721], [-23.363, -4.165, 11.737], [-8.022, -0.575, 11.642], [-20.231, -0.586, 11.633], [-4.183, 0.582, 11.621], [-16.395, 0.563, 11.64], [-11.473, 1.699, 13.209], [-22.338, -3.963, 13.266], [-2.098, 3.944, 13.264], [-12.956, -1.712, 13.199], [-8.914, 3.718, 12.96], [-19.75, -1.926, 12.937], [-4.67, 1.928, 12.916], [-15.511, -3.739, 12.956], [-10.152, 0.46, 13.133], [-22.398, 0.387, 13.194], [-2.041, -0.407, 13.184], [-14.268, -0.465, 13.142], [-6.402, 1.432, 13.31], [-18.627, 1.368, 13.314], [-5.803, -1.369, 13.296], [-18.006, -1.411, 13.326], [-2.827, 2.199, 13.127], [-15.012, 2.18, 13.107], [-9.412, -2.196, 13.097], [-21.604, -2.217, 13.114], [-8.107, 2.335, 15.442], [-8.79, 5.156, 15.514], [-10.747, 3.204, 15.555], [-12.736, 1.259, 15.468], [-11.431, 5.991, 15.439], [-13.396, 4.041, 15.573], [-15.412, 2.1, 15.528], [-17.373, 0.112, 15.392], [-16.076, 4.945, 15.418], [-18.045, 2.989, 15.42], [-19.992, 1.016, 15.378], [-21.933, -0.94, 15.255], [-20.701, 3.791, 15.626], [-22.619, 1.835, 15.671], [-24.569, -0.157, 15.457], [-26.547, -2.186, 15.594], [-25.243, 2.672, 15.387], [-27.214, 0.63, 15.246], [-6.143, 4.301, 15.407], [-6.83, 7.107, 15.583], [-6.52, 2.769, 17.862], [-7.221, 5.553, 17.887], [-9.173, 3.583, 17.865], [-11.139, 1.613, 17.867], [-9.856, 6.42, 17.835], [-11.82, 4.458, 17.893], [-13.794, 2.468, 17.902], [-15.76, 0.508, 17.816], [-14.495, 5.299, 17.867], [-16.449, 3.341, 17.834], [-18.395, 1.362, 17.802], [-20.388, -0.568, 17.82], [-19.079, 4.195, 17.876], [-21.024, 2.202, 17.918], [-23.017, 0.215, 17.886], [-24.968, -1.739, 17.878], [-23.698, 3.09, 17.881], [-25.65, 1.089, 17.806], [-27.62, -0.871, 17.805], [-28.279, 1.885, 17.866], [-4.929, 3.159, 20.256], [-5.613, 5.974, 20.256], [-7.574, 4.003, 20.256], [-9.536, 2.033, 20.256], [-8.258, 6.819, 20.256], [-10.22, 4.848, 20.256], [-12.182, 2.877, 20.256], [-14.143, 0.907, 20.256], [-12.866, 5.692, 20.256], [-14.827, 3.722, 20.256], [-16.789, 1.751, 20.256], [-18.751, -0.219, 20.256], [-17.473, 4.566, 20.256], [-19.435, 2.596, 20.256], [-21.396, 0.625, 20.256], [-23.358, -1.346, 20.256], [-22.08, 3.44, 20.256], [-24.042, 1.47, 20.256], [-26.004, -0.501, 20.256], [-26.688, 2.314, 20.256], [-8.0, 2.408, 22.609], [-8.684, 5.223, 22.609], [-10.646, 3.253, 22.609], [-12.608, 1.282, 22.609], [-11.33, 6.068, 22.609], [-13.292, 4.097, 22.609], [-15.253, 2.126, 22.609], [-17.215, 0.156, 22.609], [-15.937, 4.942, 22.609], [-17.899, 2.971, 22.609], [-19.86, 1.0, 22.609], [-21.822, -0.97, 22.609], [-20.544, 3.816, 22.609], [-22.506, 1.845, 22.609], [-24.468, -0.126, 22.609], [-26.43, -2.096, 22.609], [-25.152, 2.69, 22.609], [-27.114, 0.719, 22.609], [-6.039, 4.379, 22.609], [-6.723, 7.194, 22.609]]}, "run_times": ["search of a film's placings with PET-MAD (200 atoms): 142 s on 16 vCPUs (AMD EPYC).", "r²SCAN+rVV10 relaxation of a slab, 5 runs (80 to 200 atoms): 92 to 650 s each on 16 vCPUs (AMD EPYC, Intel Xeon).", "r²SCAN+rVV10 levels of a slab (200 atoms): 160 s on 16 vCPUs (AMD EPYC)."]}